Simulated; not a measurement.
{"formula": "MnB2O4", "space_group": "C2/c", "property": "infrared spectrum", "method": {"name": "r²SCAN+U (U = 1.7 eV on Mn), from the harmonic vibrations at Γ and the Born charges, with those charges from Berry phases, and with the electronic permittivity in HSE06", "program": "dft", "known_error": "In our tests of r²SCAN on 200 measured infrared and Raman lines of 41 crystals, half of the frequencies were within 1.6% and nine in ten within 7%, soft ones worst, but no intensity was compared with a measurement; none of those tests was on a magnet."}, "notes": ["In our tests HSE06's electronic permittivity was 5% below the measured one in MnO, and 7 to 25% below PBEsol+U's in four oxides.", "By symmetry, the optical modes are 10Ag + 11Bg, seen in Raman spectra alone; and 9Au + 9Bu, seen in infrared spectra alone.", "Only a few kinds of bond are examined in naming a mode's motion, so it may also stretch others.", "The lines are at their harmonic, transverse frequencies. Stability away from Γ wasn't calculated. Intensities are areas, averaged over directions and for a mole of the formula as it's written. A relative one has the largest as 100, and is null where symmetry forbids the line. Brackets give the direction of the field that is absorbed. Only the main shares of the kinetic energy are given.", "The remaining notes are on the crystal's structure and ground state.", "In our tests on oxides of divalent Mn or Ni, the gap in r²SCAN with a U was mostly too narrow, by up to 1.8 eV.", "r²SCAN+U can choose the wrong magnetic order, or give one to a crystal that really has none."], "caution": "The crystal's structure or ground state is in some doubt; see the notes after the results.", "structure": {"cell": {"a": 9.625, "b": 5.806, "c": 4.451, "beta": 108.15}, "sites": [["Mn", "4e", 0, 0.1756, 0.25], ["B", "8f", 0.1921, 0.392, 0.886], ["O", "8f", 0.145, 0.422, 0.5471], ["O", "8f", 0.1466, 0.1574, 0.971]], "relaxed_in": "r²SCAN+U (U = 1.7 eV on Mn)", "starting_structure": "a calculated one from the Open Quantum Materials Database"}, "values": {"infrared_active_lines": 18, "strongest_line_cm-1": 1001, "its_intensity_km_per_mol": 1851, "total_intensity_km_per_mol": 6327, "highest_polar_longitudinal_frequency_cm-1": 1244, "lines": [{"frequency_cm-1": 142, "symmetry": "Bg", "relative_intensity": null, "raman_active": true, "kinetic_energy": "Mn 95%"}, {"frequency_cm-1": 166, "symmetry": "Au (∥ b)", "relative_intensity": 12, "raman_active": false, "kinetic_energy": "Mn 58%, O 35%"}, {"frequency_cm-1": 169, "symmetry": "Ag", "relative_intensity": null, "raman_active": true, "kinetic_energy": "Mn 96%"}, {"frequency_cm-1": 187, "symmetry": "Bu (⊥ b)", "relative_intensity": 12, "raman_active": false, "kinetic_energy": "Mn 56%, O 37%"}, {"frequency_cm-1": 207, "symmetry": "Bg", "relative_intensity": null, "raman_active": true, "kinetic_energy": "Mn 94%"}, {"frequency_cm-1": 235, "symmetry": "Bu (⊥ b)", "relative_intensity": 10, "raman_active": false, "kinetic_energy": "Mn 49%, O 45%"}, {"frequency_cm-1": 260, "symmetry": "Ag", "relative_intensity": null, "raman_active": true, "kinetic_energy": "O 81%, B 19%"}, {"frequency_cm-1": 327, "symmetry": "Bg", "relative_intensity": null, "raman_active": true, "kinetic_energy": "O 92%"}, {"frequency_cm-1": 328, "symmetry": "Au (∥ b)", "relative_intensity": 1, "raman_active": false, "kinetic_energy": "O 94%"}, {"frequency_cm-1": 370, "symmetry": "Bu (⊥ b)", "relative_intensity": 3, "raman_active": false, "kinetic_energy": "O 78%"}, {"frequency_cm-1": 377, "symmetry": "Au (∥ b)", "relative_intensity": 0, "raman_active": false, "kinetic_energy": "O 81%, B 18%"}, {"frequency_cm-1": 393, "symmetry": "Ag", "relative_intensity": null, "raman_active": true, "kinetic_energy": "O 84%"}, {"frequency_cm-1": 409, "symmetry": "Ag", "relative_intensity": null, "raman_active": true, "kinetic_energy": "O 85%"}, {"frequency_cm-1": 436, "symmetry": "Bu (⊥ b)", "relative_intensity": 4, "raman_active": false, "kinetic_energy": "O 91%"}, {"frequency_cm-1": 436, "symmetry": "Bg", "relative_intensity": null, "raman_active": true, "kinetic_energy": "O 81%, B 15%"}, {"frequency_cm-1": 485, "symmetry": "Au (∥ b)", "relative_intensity": 0, "raman_active": false, "kinetic_energy": "O 94%"}, {"frequency_cm-1": 551, "symmetry": "Bg", "relative_intensity": null, "raman_active": true, "kinetic_energy": "O 93%"}, {"frequency_cm-1": 586, "symmetry": "Ag", "relative_intensity": null, "raman_active": true, "kinetic_energy": "O 68%, B 31%"}, {"frequency_cm-1": 600, "symmetry": "Bg", "relative_intensity": null, "raman_active": true, "kinetic_energy": "O 88%", "motion": "stretches B–O"}, {"frequency_cm-1": 630, "symmetry": "Ag", "relative_intensity": null, "raman_active": true, "kinetic_energy": "O 72%, B 28%", "motion": "stretches B–O"}, {"frequency_cm-1": 640, "symmetry": "Bu (⊥ b)", "relative_intensity": 2, "raman_active": false, "kinetic_energy": "O 85%, B 15%"}, {"frequency_cm-1": 650, "symmetry": "Bg", "relative_intensity": null, "raman_active": true, "kinetic_energy": "B 78%, O 21%"}, {"frequency_cm-1": 694, "symmetry": "Au (∥ b)", "relative_intensity": 5, "raman_active": false, "kinetic_energy": "O 91%"}, {"frequency_cm-1": 710, "symmetry": "Ag", "relative_intensity": null, "raman_active": true, "kinetic_energy": "O 53%, B 46%"}, {"frequency_cm-1": 728, "symmetry": "Bu (⊥ b)", "relative_intensity": 10, "raman_active": false, "kinetic_energy": "O 87%"}, {"frequency_cm-1": 786, "symmetry": "Au (∥ b)", "relative_intensity": 62, "raman_active": false, "kinetic_energy": "B 62%, O 38%", "motion": "stretches B–O"}, {"frequency_cm-1": 788, "symmetry": "Bg", "relative_intensity": null, "raman_active": true, "kinetic_energy": "O 96%"}, {"frequency_cm-1": 848, "symmetry": "Ag", "relative_intensity": null, "raman_active": true, "kinetic_energy": "O 99%"}, {"frequency_cm-1": 858, "symmetry": "Bg", "relative_intensity": null, "raman_active": true, "kinetic_energy": "O 73%, B 27%", "motion": "stretches B–O"}, {"frequency_cm-1": 934, "symmetry": "Au (∥ b)", "relative_intensity": 4, "raman_active": false, "kinetic_energy": "B 66%, O 34%", "motion": "stretches B–O"}, {"frequency_cm-1": 944, "symmetry": "Bu (⊥ b)", "relative_intensity": 9, "raman_active": false, "kinetic_energy": "B 76%, O 24%", "motion": "stretches B–O"}, {"frequency_cm-1": 968, "symmetry": "Ag", "relative_intensity": null, "raman_active": true, "kinetic_energy": "B 54%, O 46%", "motion": "stretches B–O"}, {"frequency_cm-1": 973, "symmetry": "Bu (⊥ b)", "relative_intensity": 68, "raman_active": false, "kinetic_energy": "B 75%, O 25%", "motion": "stretches B–O"}, {"frequency_cm-1": 989, "symmetry": "Au (∥ b)", "relative_intensity": 27, "raman_active": false, "kinetic_energy": "O 76%, B 24%", "motion": "stretches B–O"}, {"frequency_cm-1": 1001, "symmetry": "Bu (⊥ b)", "relative_intensity": 100, "raman_active": false, "kinetic_energy": "B 61%, O 38%", "motion": "stretches B–O"}, {"frequency_cm-1": 1066, "symmetry": "Bg", "relative_intensity": null, "raman_active": true, "kinetic_energy": "B 93%", "motion": "stretches B–O"}, {"frequency_cm-1": 1088, "symmetry": "Au (∥ b)", "relative_intensity": 12, "raman_active": false, "kinetic_energy": "B 90%", "motion": "stretches B–O"}, {"frequency_cm-1": 1112, "symmetry": "Ag", "relative_intensity": null, "raman_active": true, "kinetic_energy": "B 91%", "motion": "stretches B–O"}, {"frequency_cm-1": 1134, "symmetry": "Bg", "relative_intensity": null, "raman_active": true, "kinetic_energy": "B 62%, O 38%", "motion": "stretches B–O"}]}, "ground_state": {"method": "r²SCAN+U", "program": "dft", "energy_above_hull_meV_per_atom": 27, "magnetic_order": "antiferromagnetic"}, "notes_on_the_results": {"notes": ["The Born charges, as means over directions and each element's atoms, are 2.51 for Mn, 2.45 for B and −1.85 for O. A line's dipole needn't follow from the mean Born charges, since their principal values run from −2.54 to −1.10 for O.", "The remaining notes are on the crystal's structure and ground state.", "Another structure of this formula, one from the Materials Project in space group P2_1/c, lies 7 meV per atom below the crystal."]}, "run_times": {"this_property": ["r²SCAN+U finite-difference Γ-point phonons with their ground state (28 atoms, 40 k-points, spin-polarised): 3.7 min on 16 vCPUs (Intel Xeon).", "r²SCAN+U single point with Berry-phase polarisation, 22 runs (28 atoms, 60 k-points, spin-polarised): 8 to 38 s each on 16 vCPUs, summing to 7.7 min.", "HSE06 single point (28 atoms, 12 k-points, spin-polarised): 48 s on 16 vCPUs (Intel Xeon).", "HSE06 DFPT permittivity and Born charges with their ground state (28 atoms, 12 k-points, further k-points of its own for the field's response, spin-polarised): 9.8 min on 16 vCPUs (Intel Xeon).", "Together these used 5.8 vCPU-hours."]}}